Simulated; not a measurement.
{"formula": "SrZr5N7", "space_group": "Cmcm", "property": "electric field gradients and quadrupole couplings", "method": {"name": "r²SCAN", "program": "dft", "known_error": "In our tests on 74 crystals, 83 quadrupole couplings of various elements lay typically 10% from the measured ones, and within 25% four times in five, though small ones can be far off."}, "notes": ["The gradients are for atoms at rest. Vzz is the tensor's principal value of largest size. A coupling is the size of eQVzz/h, for the isotope's tabulated quadrupole moment Q (Stone, IAEA, INDC(NDS)-0833, 2021). A site's number counts its element's sites in the structure's order."], "caution": "Some of these results are doubtful; see the notes after them.", "structure": {"cell": {"a": 3.229, "b": 10.808, "c": 19.725}, "sites": [["Sr", "4c", 0, 0.2183, 0.25], ["Zr", "4a", 0, 0, 0], ["Zr", "8f", 0, 0.2615, 0.5767], ["Zr", "8f", 0, 0.4725, 0.1548], ["N", "4c", 0, 0.5403, 0.25], ["N", "8f", 0, 0.0948, 0.102], ["N", "8f", 0, 0.1615, 0.6642], ["N", "8f", 0, 0.3644, 0.0328]], "relaxed_in": "r²SCAN", "starting_structure": "a calculated one from the Alexandria database"}, "values": {"sites": {"Sr": {"Vzz_1e21_V_per_m2": 4.88, "asymmetry": 0.89, "isotope": "87Sr", "quadrupole_coupling_size_MHz": 36.0, "highest_NQR_line_MHz": 5.6}, "Zr1": {"Vzz_1e21_V_per_m2": 1.62, "asymmetry": 0.39, "isotope": "91Zr", "quadrupole_coupling_size_MHz": 6.9, "highest_NQR_line_MHz": 2.01}, "Zr2": {"Vzz_1e21_V_per_m2": -4.4, "asymmetry": 0.31, "isotope": "91Zr", "quadrupole_coupling_size_MHz": 18.7, "highest_NQR_line_MHz": 5.51}, "Zr3": {"Vzz_1e21_V_per_m2": -3.69, "asymmetry": 0.23, "isotope": "91Zr", "quadrupole_coupling_size_MHz": 15.7, "highest_NQR_line_MHz": 4.66}, "N1": {"Vzz_1e21_V_per_m2": -1.93, "asymmetry": 0.47, "Vzz_axis": "along c", "isotope": "14N", "quadrupole_coupling_size_MHz": 0.954, "highest_NQR_line_MHz": 0.828}, "N2": {"Vzz_1e21_V_per_m2": 0.74, "asymmetry": 0.54, "Vzz_axis": "along a", "isotope": "14N", "quadrupole_coupling_size_MHz": 0.364, "highest_NQR_line_MHz": 0.322}, "N3": {"Vzz_1e21_V_per_m2": -2.72, "asymmetry": 0.24, "Vzz_axis": "towards a neighbouring Zr", "isotope": "14N", "quadrupole_coupling_size_MHz": 1.34, "highest_NQR_line_MHz": 1.09}, "N4": {"Vzz_1e21_V_per_m2": 1.02, "asymmetry": 0.22, "Vzz_axis": "at 73° to its shortest bond (to Zr)", "isotope": "14N", "quadrupole_coupling_size_MHz": 0.505, "highest_NQR_line_MHz": 0.406}}}, "ground_state": {"method": "r²SCAN", "program": "dft", "energy_above_hull_meV_per_atom": 0, "magnetic_order": "none"}, "notes_on_the_results": {"notes": ["By Löwdin's projections, N1's p orbital along the axis of Vzz holds 1.40 electrons, and the two across it 1.38 each on average; N3's p orbital along the axis of Vzz holds 1.46 electrons, and the two across it 1.38 each on average; N4's p orbital along the axis of Vzz holds 1.42 electrons, and the two across it 1.44 each on average. These counts move charge from anions to cations, so they compare only between sites with like neighbours, and to about 0.03 electron. In our tests an imbalance of under 0.2 electron followed the gradient poorly.", "At Sr, Zr1, Zr2 and Zr3, a coarser mesh of k-points may change the gradient by up to a quarter, or by 0.04 × 10²¹ V/m² where it is small.", "Where the asymmetry is near 1, Vzz's sign and axis say little."]}, "run_times": {"this_property": ["r²SCAN single point with electric field gradients, 2 runs (26 atoms): 16 s (216 k-points) and 17 s (320 k-points) on 16 vCPUs (AMD EPYC).", "r²SCAN single point (26 atoms, 300 k-points): 27 s on 16 vCPUs (AMD EPYC).", "Together these used 16 vCPU-minutes."]}}